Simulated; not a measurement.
{"formula": "MgRh3Zn4", "space_group": "P4/mmm", "property": "orbital make-up of the electronic states", "method": {"name": "r²SCAN, with Löwdin's projections of the states", "program": "our DFT code", "known_error": "In our tests on 61 crystals, our DFT code and VASP agreed within 0.05 eV on a centre and 1 point on a share nine times in ten, but another choice of orbitals often changes a share by 10 to 60% of itself, and typically moves a centre by 0.1 eV, or by 0.3 for an early metal's d and 0.7 for a metal's p."}, "notes": ["Our DFT code projects the states on free atoms' orbitals, made orthogonal by Löwdin's method, and our own script averages over energy, so counts and shares are approximate.", "A shell's centre is the mean energy of the middle 80% of its filled states, over all its element's atoms, and its marks are the means around their 10% and 90% points. Its count includes its share of the bonds, so a formally empty shell has one too.", "In our tests against measurement (in arXiv:1505.05245 and arXiv:2007.11150), r²SCAN put the d states of Zn and Cd 1.6 to 3.2 eV too high.", "Energies are from the Fermi level, and states are counted down to −12 eV, or −17 for Zn 3d. A shell may have gaps between its marks, so its centre is a mean and needn't be a level. Weight in a distant band can pull a mark far out, and the centre too.", "Densities of states are of both spins, and are converged to about 5%, except beside narrow peaks and in dips. Those at the Fermi level are averaged over about 0.1 eV, so beside a steep edge they take in its tail."], "caution": "Some of these results are doubtful; see the notes after them.", "structure": {"cell": {"a": 4.257, "c": 6.102}, "sites": [["Mg", "1a", 0, 0, 0], ["Rh", "1b", 0, 0, 0.5], ["Rh", "1c", 0.5, 0.5, 0], ["Rh", "1d", 0.5, 0.5, 0.5], ["Zn", "4i", 0, 0.5, 0.2659]], "relaxed_in": "r²SCAN", "starting_structure": "a calculated one from the Alexandria database"}, "values": {"filled_shells": {"Rh 4d": {"electrons_per_atom": 8.8, "centre_eV": -2.31, "lower_mark_eV": -4.9, "upper_mark_eV": -1.0}, "Zn 3d": {"electrons_per_atom": 10.0, "centre_eV": -7.28, "lower_mark_eV": -7.6, "upper_mark_eV": -6.6}}, "states_at_the_fermi_level_per_eV_per_atom": 0.25, "mean_states_per_eV_per_atom_in_ranges_from_the_fermi_level": {"−1.5 to 0 eV": 0.77, "−0.3 to 0 eV": 0.28, "0 to 0.3 eV": 0.23, "0 to 1.5 eV": 0.33}, "shares_at_the_fermi_level_percent": {"Rh 4d": 48, "Zn 3d": 2, "the rest": 50}, "states_at_the_fermi_level_per_eV_per_atom_of_its_element": {"Rh 4d": 0.32, "Zn 3d": 0.011}}, "ground_state": {"method": "r²SCAN", "program": "our DFT code", "energy_above_hull_meV_per_atom": 6, "magnetic_order": "none"}, "notes_on_the_results": {"notes": ["Within 1.5 eV of the Fermi level the density of states, per eV and atom and averaged over about 0.1 eV, is highest (1.59) at −1.35 eV. Within 1.5 eV of the Fermi level it is lowest (0.23) at +0.25 eV.", "The rest of the states lies in shells that aren't named, such as most elements' outer s, or in no orbital, as between the atoms. At the Fermi level it is so large that the named shells are a poor description. Most metals' empty p shells aren't projected on, so their neighbours' counts and shares take in part of that weight."]}, "run_times": {"this_property": ["Our DFT code, r²SCAN single point with density of states (8 atoms, 384 k-points, 2,816-point k-mesh for the density of states): 12 s on 16 vCPUs (AMD EPYC)."]}}